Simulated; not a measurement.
{"material": "amorphous Ta₂Ti₂O₉ on 4H-SiC", "family": "amorphous insulators on GaN and silicon carbide", "design": {"channel": "4H-SiC", "host": "Ti", "guest": "Ta", "share": 0.5, "nitrogen": 0}, "what": "one periodic stack of amorphous Ta₂Ti₂O₉ and 4H-SiC(0001), with two interfaces", "formula": "Ta14Ti14C120H24O75Si120", "method": "Quenched from the melt with the learned potential PET-MAD, and partly relaxed in r²SCAN with the channel's inner planes held. The barriers use this stack's line-up, HSE06 edges for the channel, and dielectric-dependent PBE0 edges for the vibrating glass. The channel is two mirrored halves, whose backs are capped with hydrogen and face each other across a gap.", "check_against_measurements": {"summary": "Barriers for holes were compared with 18 photoemission values from three groups, mostly of simple oxides on GaN. A change of insulator within one group's values was 0.63 eV off, against 1.03 eV for predicting no change, but among the metal oxides alone it was hardly better than predicting no change. Barriers for electrons failed the same check (1.6 eV off, no better than no change), and oxynitrides, the interface's own dipole and the other properties are unchecked.", "properties": {"barrier for holes": {"bar": "missed, with an error in a change of 0.63 eV, where 0.5 was allowed and predicting no change gives 1.03", "least_change_taken_as_resolved": "0.65 eV"}}, "failed": {"barrier for electrons": "an error in a change of 1.63 eV, against a bar of 0.50 and 1.60 for predicting no change"}}, "known_limit": "Against 12 measured cases on GaN and SiC, ten of this method's conduction edges were within about 0.8 eV, as often high as low. MgO's was about 3 eV too low, and that of an oxide of Al and Ti 1.5 eV too high. So a change in the barrier for electrons between insulators was no better than predicting none.", "caveats": ["By our own rule, a cell is partly crystallised if its cations' strongest Bragg peak is over half a perfect crystal's. Glassy ones have 0.15 to 0.4 of it, and some lie between.", "The hybrid's gaps of these glasses can miss those of real films by about 2 eV either way. Silica's is 9.9 eV against a measured 8.9 (Afanas'ev and Stesmans, 2000), and MgO's barriers on GaN are 2.3 eV for holes and 0.1 for electrons, against a measured 1.2 and 2.8 (Supardan and colleagues, 2019)."], "quench_ps": 14.1, "partly_crystallised": false, "strongest_bragg_peak_of_the_cations": 0.302, "barriers_ev": {"electrons": -0.371, "holes": 2.387}, "r2scan_gap_at_one_k_point_ev": 1.464, "largest_force_left_ev_angstrom": 0.063, "structure_from_learned_potential": {"lattice_angstrom": [[9.228, 5.328, 0.0], [-9.228, 5.328, 0.0], [0.0, 0.0, 45.214]], "sites_fractional": [["Si", 0.9967, 0.5016, 0.6074], ["Si", 0.1672, 0.8374, 0.6066], ["Si", 0.9972, 0.0059, 0.6066], ["Si", 0.1662, 0.3349, 0.6067], ["Si", 0.3311, 0.6675, 0.6101], ["Si", 0.3314, 0.1672, 0.605], ["Si", 0.4995, 0.5011, 0.6051], ["Si", 0.6642, 0.832, 0.6052], ["Si", 0.4966, 0.0014, 0.604], ["Si", 0.6637, 0.3325, 0.6053], ["Si", 0.8308, 0.6647, 0.6061], ["Si", 0.8236, 0.1641, 0.6068], ["C", 0.1637, 0.668, 0.5936], ["C", 0.3303, 0.0009, 0.5911], ["C", 0.1652, 0.168, 0.592], ["C", 0.332, 0.5009, 0.5929], ["C", 0.4984, 0.8339, 0.5926], ["C", 0.4981, 0.3333, 0.5917], ["C", 0.6664, 0.6668, 0.5914], ["C", 0.83, 0.0013, 0.5924], ["C", 0.6637, 0.1682, 0.591], ["C", 0.8307, 0.4995, 0.5921], ["C", 0.9974, 0.8356, 0.5938], ["C", 0.9962, 0.3327, 0.594], ["Si", 0.1664, 0.6668, 0.5515], ["Si", 0.3325, 0.9998, 0.55], ["Si", 0.1665, 0.167, 0.5505], ["Si", 0.3329, 0.5005, 0.5511], ["Si", 0.4993, 0.8327, 0.5509], ["Si", 0.4996, 0.3332, 0.5502], ["Si", 0.6666, 0.6666, 0.5502], ["Si", 0.8327, 0.0004, 0.5506], ["Si", 0.6666, 0.1671, 0.5499], ["Si", 0.8331, 0.5, 0.5505], ["Si", 0.9995, 0.8337, 0.5511], ["Si", 0.9993, 0.3334, 0.5513], ["C", 0.1667, 0.5, 0.5366], ["C", 0.3333, 0.8333, 0.5366], ["C", 0.1667, 1.0, 0.5366], ["C", 0.3333, 0.3333, 0.5366], ["C", 0.5, 0.6667, 0.5366], ["C", 0.5, 0.1667, 0.5366], ["C", 0.6667, 0.5, 0.5366], ["C", 0.8333, 0.8333, 0.5366], ["C", 0.6667, 1.0, 0.5366], ["C", 0.8333, 0.3333, 0.5366], ["C", 0.0, 0.6667, 0.5366], ["C", 0.0, 0.1667, 0.5366], ["Si", 0.1667, 0.5, 0.4947], ["Si", 0.3333, 0.8333, 0.4947], ["Si", 0.1667, 1.0, 0.4947], ["Si", 0.3333, 0.3333, 0.4947], ["Si", 0.5, 0.6667, 0.4947], ["Si", 0.5, 0.1667, 0.4947], ["Si", 0.6667, 0.5, 0.4947], ["Si", 0.8333, 0.8333, 0.4947], ["Si", 0.6667, 1.0, 0.4947], ["Si", 0.8333, 0.3333, 0.4947], ["Si", 0.0, 0.6667, 0.4947], ["Si", 0.0, 0.1667, 0.4947], ["C", 0.1667, 0.6667, 0.4808], ["C", 0.3333, 0.0, 0.4808], ["C", 0.1667, 0.1667, 0.4808], ["C", 0.3333, 0.5, 0.4808], ["C", 0.5, 0.8333, 0.4808], ["C", 0.5, 0.3333, 0.4808], ["C", 0.6667, 0.6667, 0.4808], ["C", 0.8333, 0.0, 0.4808], ["C", 0.6667, 0.1667, 0.4808], ["C", 0.8333, 0.5, 0.4808], ["C", 0.0, 0.8333, 0.4808], ["C", 0.0, 0.3333, 0.4808], ["Si", 0.1667, 0.6667, 0.439], ["Si", 0.3333, 0.0, 0.439], ["Si", 0.1667, 0.1667, 0.439], ["Si", 0.3333, 0.5, 0.439], ["Si", 0.5, 0.8333, 0.439], ["Si", 0.5, 0.3333, 0.439], ["Si", 0.6667, 0.6667, 0.439], ["Si", 0.8333, 0.0, 0.439], ["Si", 0.6667, 0.1667, 0.439], ["Si", 0.8333, 0.5, 0.439], ["Si", 0.0, 0.8333, 0.439], ["Si", 0.0, 0.3333, 0.439], ["C", 1.0, 0.5, 0.4252], ["C", 0.1667, 0.8333, 0.4252], ["C", 0.0, 0.0, 0.4252], ["C", 0.1667, 0.3333, 0.4252], ["C", 0.3333, 0.6667, 0.4252], ["C", 0.3333, 0.1667, 0.4252], ["C", 0.5, 0.5, 0.4252], ["C", 0.6667, 0.8333, 0.4252], ["C", 0.5, 1.0, 0.4252], ["C", 0.6667, 0.3333, 0.4252], ["C", 0.8333, 0.6667, 0.4252], ["C", 0.8333, 0.1667, 0.4252], ["Si", 1.0, 0.5, 0.3834], ["Si", 0.1667, 0.8333, 0.3834], ["Si", 0.0, 0.0, 0.3834], ["Si", 0.1667, 0.3333, 0.3834], ["Si", 0.3333, 0.6667, 0.3834], ["Si", 0.3333, 0.1667, 0.3834], ["Si", 0.5, 0.5, 0.3834], ["Si", 0.6667, 0.8333, 0.3834], ["Si", 0.5, 1.0, 0.3834], ["Si", 0.6667, 0.3333, 0.3834], ["Si", 0.8333, 0.6667, 0.3834], ["Si", 0.8333, 0.1667, 0.3834], ["C", 0.1667, 0.6667, 0.3694], ["C", 0.3333, 0.0, 0.3694], ["C", 0.1667, 0.1667, 0.3694], ["C", 0.3333, 0.5, 0.3694], ["C", 0.5, 0.8333, 0.3694], ["C", 0.5, 0.3333, 0.3694], ["C", 0.6667, 0.6667, 0.3694], ["C", 0.8333, 0.0, 0.3694], ["C", 0.6667, 0.1667, 0.3694], ["C", 0.8333, 0.5, 0.3694], ["C", 0.0, 0.8333, 0.3694], ["C", 0.0, 0.3333, 0.3694], ["H", 0.1667, 0.6667, 0.3457], ["H", 0.3333, 0.0, 0.3457], ["H", 0.1667, 0.1667, 0.3457], ["H", 0.3333, 0.5, 0.3457], ["H", 0.5, 0.8333, 0.3457], ["H", 0.5, 0.3333, 0.3457], ["H", 0.6667, 0.6667, 0.3457], ["H", 0.8333, 0.0, 0.3457], ["H", 0.6667, 0.1667, 0.3457], ["H", 0.8333, 0.5, 0.3457], ["H", 0.0, 0.8333, 0.3457], ["H", 0.0, 0.3333, 0.3457], ["Si", 0.9964, 0.5014, 0.9985], ["Si", 0.1729, 0.8385, 0.9999], ["Si", 0.0018, 0.0011, 0.0001], ["Si", 0.167, 0.3342, 0.9995], ["Si", 0.3353, 0.6705, 0.0], ["Si", 0.3356, 0.1696, 0.0012], ["Si", 0.5004, 0.5065, 0.9994], ["Si", 0.6668, 0.8359, 0.0005], ["Si", 0.5035, 0.0036, 0.0007], ["Si", 0.67, 0.3375, 0.9994], ["Si", 0.8355, 0.6725, 0.9998], ["Si", 0.8328, 0.1678, 0.0007], ["C", 0.1662, 0.6674, 0.0129], ["C", 0.3376, 0.0043, 0.0146], ["C", 0.1667, 0.1679, 0.0142], ["C", 0.3321, 0.5016, 0.0137], ["C", 0.5013, 0.836, 0.0147], ["C", 0.5024, 0.3386, 0.0129], ["C", 0.6677, 0.67, 0.0141], ["C", 0.8352, 0.0013, 0.0139], ["C", 0.668, 0.1703, 0.0145], ["C", 0.8338, 0.5045, 0.0138], ["C", 0.0042, 0.8368, 0.0137], ["C", 0.0007, 0.3359, 0.013], ["Si", 0.1662, 0.6664, 0.0551], ["Si", 0.3341, 0.0006, 0.0559], ["Si", 0.1663, 0.1667, 0.0557], ["Si", 0.333, 0.5002, 0.0554], ["Si", 0.5002, 0.8336, 0.0559], ["Si", 0.5008, 0.3346, 0.0552], ["Si", 0.6667, 0.667, 0.0556], ["Si", 0.8337, 0.0001, 0.0557], ["Si", 0.6668, 0.1674, 0.0558], ["Si", 0.8335, 0.5009, 0.0554], ["Si", 0.0008, 0.8339, 0.0555], ["Si", 0.0003, 0.3341, 0.0552], ["C", 0.1667, 0.5, 0.0695], ["C", 0.3333, 0.8333, 0.0695], ["C", 0.1667, 1.0, 0.0695], ["C", 0.3333, 0.3333, 0.0695], ["C", 0.5, 0.6667, 0.0695], ["C", 0.5, 0.1667, 0.0695], ["C", 0.6667, 0.5, 0.0695], ["C", 0.8333, 0.8333, 0.0695], ["C", 0.6667, 1.0, 0.0695], ["C", 0.8333, 0.3333, 0.0695], ["C", 0.0, 0.6667, 0.0695], ["C", 0.0, 0.1667, 0.0695], ["Si", 0.1667, 0.5, 0.1114], ["Si", 0.3333, 0.8333, 0.1114], ["Si", 0.1667, 1.0, 0.1114], ["Si", 0.3333, 0.3333, 0.1114], ["Si", 0.5, 0.6667, 0.1114], ["Si", 0.5, 0.1667, 0.1114], ["Si", 0.6667, 0.5, 0.1114], ["Si", 0.8333, 0.8333, 0.1114], ["Si", 0.6667, 1.0, 0.1114], ["Si", 0.8333, 0.3333, 0.1114], ["Si", 0.0, 0.6667, 0.1114], ["Si", 0.0, 0.1667, 0.1114], ["C", 0.1667, 0.6667, 0.1253], ["C", 0.3333, 0.0, 0.1253], ["C", 0.1667, 0.1667, 0.1253], ["C", 0.3333, 0.5, 0.1253], ["C", 0.5, 0.8333, 0.1253], ["C", 0.5, 0.3333, 0.1253], ["C", 0.6667, 0.6667, 0.1253], ["C", 0.8333, 0.0, 0.1253], ["C", 0.6667, 0.1667, 0.1253], ["C", 0.8333, 0.5, 0.1253], ["C", 0.0, 0.8333, 0.1253], ["C", 0.0, 0.3333, 0.1253], ["Si", 0.1667, 0.6667, 0.1671], ["Si", 0.3333, 0.0, 0.1671], ["Si", 0.1667, 0.1667, 0.1671], ["Si", 0.3333, 0.5, 0.1671], ["Si", 0.5, 0.8333, 0.1671], ["Si", 0.5, 0.3333, 0.1671], ["Si", 0.6667, 0.6667, 0.1671], ["Si", 0.8333, 0.0, 0.1671], ["Si", 0.6667, 0.1667, 0.1671], ["Si", 0.8333, 0.5, 0.1671], ["Si", 0.0, 0.8333, 0.1671], ["Si", 0.0, 0.3333, 0.1671], ["C", 1.0, 0.5, 0.1809], ["C", 0.1667, 0.8333, 0.1809], ["C", 0.0, 0.0, 0.1809], ["C", 0.1667, 0.3333, 0.1809], ["C", 0.3333, 0.6667, 0.1809], ["C", 0.3333, 0.1667, 0.1809], ["C", 0.5, 0.5, 0.1809], ["C", 0.6667, 0.8333, 0.1809], ["C", 0.5, 1.0, 0.1809], ["C", 0.6667, 0.3333, 0.1809], ["C", 0.8333, 0.6667, 0.1809], ["C", 0.8333, 0.1667, 0.1809], ["Si", 1.0, 0.5, 0.2227], ["Si", 0.1667, 0.8333, 0.2227], ["Si", 0.0, 0.0, 0.2227], ["Si", 0.1667, 0.3333, 0.2227], ["Si", 0.3333, 0.6667, 0.2227], ["Si", 0.3333, 0.1667, 0.2227], ["Si", 0.5, 0.5, 0.2227], ["Si", 0.6667, 0.8333, 0.2227], ["Si", 0.5, 1.0, 0.2227], ["Si", 0.6667, 0.3333, 0.2227], ["Si", 0.8333, 0.6667, 0.2227], ["Si", 0.8333, 0.1667, 0.2227], ["C", 0.1667, 0.6667, 0.2367], ["C", 0.3333, 0.0, 0.2367], ["C", 0.1667, 0.1667, 0.2367], ["C", 0.3333, 0.5, 0.2367], ["C", 0.5, 0.8333, 0.2367], ["C", 0.5, 0.3333, 0.2367], ["C", 0.6667, 0.6667, 0.2367], ["C", 0.8333, 0.0, 0.2367], ["C", 0.6667, 0.1667, 0.2367], ["C", 0.8333, 0.5, 0.2367], ["C", 0.0, 0.8333, 0.2367], ["C", 0.0, 0.3333, 0.2367], ["H", 0.1667, 0.6667, 0.2604], ["H", 0.3333, 0.0, 0.2604], ["H", 0.1667, 0.1667, 0.2604], ["H", 0.3333, 0.5, 0.2604], ["H", 0.5, 0.8333, 0.2604], ["H", 0.5, 0.3333, 0.2604], ["H", 0.6667, 0.6667, 0.2604], ["H", 0.8333, 0.0, 0.2604], ["H", 0.6667, 0.1667, 0.2604], ["H", 0.8333, 0.5, 0.2604], ["H", 0.0, 0.8333, 0.2604], ["H", 0.0, 0.3333, 0.2604], ["O", 0.523, 0.1184, 0.8612], ["O", 0.8431, 0.6973, 0.9643], ["O", 0.3487, 0.2775, 0.795], ["Ta", 0.6884, 0.6907, 0.6691], ["O", 0.1561, 0.6951, 0.751], ["O", 0.2005, 0.8555, 0.9645], ["O", 0.6668, 0.8412, 0.964], ["O", 0.6917, 0.0427, 0.7015], ["O", 0.2451, 0.5871, 0.7064], ["O", 0.8411, 0.827, 0.6926], ["O", 0.9409, 0.5774, 0.7033], ["O", 0.4931, 0.0201, 0.6398], ["O", 0.2186, 0.6002, 0.8637], ["O", 0.3375, 0.1728, 0.6419], ["O", 0.6695, 0.8665, 0.7805], ["O", 0.1602, 0.056, 0.6882], ["Ti", 0.3319, 0.8684, 0.9361], ["O", 0.9745, 0.4906, 0.9629], ["Ta", 0.6792, 0.0226, 0.9351], ["O", 0.6614, 0.6783, 0.9156], ["O", 0.9962, 0.032, 0.6425], ["O", 0.5069, 0.8512, 0.9204], ["O", 0.7041, 0.1899, 0.916], ["O", 0.7827, 0.5025, 0.9091], ["Ti", 0.1822, 0.1703, 0.9446], ["O", 0.8668, 0.116, 0.7586], ["O", 0.6589, 0.3273, 0.6424], ["O", 0.9925, 0.2054, 0.699], ["O", 0.363, 0.0182, 0.912], ["O", 0.9302, 0.3933, 0.7431], ["O", 0.5231, 0.6479, 0.6916], ["O", 0.792, 0.6093, 0.8518], ["Ta", 0.4822, 0.0612, 0.7614], ["O", 0.16, 0.8455, 0.7043], ["O", 0.7846, 0.3041, 0.69], ["O", 0.5217, 0.3614, 0.8857], ["O", 0.3421, 0.1127, 0.7518], ["Ta", 0.3902, 0.1609, 0.8837], ["O", 0.4266, 0.877, 0.7455], ["O", 0.245, 0.1897, 0.9081], ["O", 0.4975, 0.0428, 0.8015], ["O", 0.1674, 0.3169, 0.9631], ["Ti", 0.8421, 0.4857, 0.6712], ["O", 0.9891, 0.4035, 0.909], ["Ti", 0.8457, 0.0158, 0.7944], ["O", 0.7842, 0.1465, 0.6425], ["O", 0.6347, 0.5934, 0.7978], ["O", 0.3517, 0.686, 0.964], ["O", 0.3305, 0.6669, 0.6445], ["O", 0.9728, 0.4991, 0.6434], ["Ta", 0.3894, 0.6218, 0.8466], ["O", 0.8911, 0.8653, 0.8089], ["O", 0.3262, 0.1691, 0.965], ["O", 0.661, 0.4946, 0.6859], ["Ta", 0.8264, 0.387, 0.9316], ["O", 0.5448, 0.6104, 0.8625], ["O", 0.4731, 0.5866, 0.7459], ["O", 0.6553, 0.1871, 0.7461], ["O", 0.8173, 0.1561, 0.9649], ["Ti", 0.1718, 0.5487, 0.9023], ["O", 0.1962, 0.714, 0.9162], ["Ti", 0.5779, 0.0211, 0.8365], ["O", 0.1833, 0.8704, 0.6426], ["O", 0.3443, 0.3489, 0.6877], ["Ta", 0.36, 0.5021, 0.7122], ["O", 0.0771, 0.1511, 0.7976], ["O", 0.3903, 0.6366, 0.8048], ["Ta", 0.8186, 0.6685, 0.8128], ["Ta", 0.2878, 0.7794, 0.7148], ["O", 0.51, 0.0, 0.9644], ["Ti", 0.4974, 0.3428, 0.6678], ["O", 0.5223, 0.5017, 0.6412], ["Ta", 0.2087, 0.1837, 0.7632], ["Ti", 0.5392, 0.6787, 0.7805], ["Ti", 0.2909, 0.0015, 0.6705], ["Ta", 0.8469, 0.2042, 0.7247], ["O", 0.822, 0.651, 0.643], ["O", 0.7694, 0.0744, 0.8228], ["O", 0.9714, 0.8365, 0.9068], ["Ti", 0.2324, 0.2404, 0.8265], ["O", 0.0543, 0.0191, 0.7444], ["O", 0.8984, 0.5797, 0.7889], ["O", 0.2348, 0.3376, 0.7408], ["O", 0.6839, 0.3414, 0.9637], ["O", 0.0079, 0.0022, 0.9625], ["Ta", 0.9611, 0.584, 0.7474], ["Ti", 0.4804, 0.6572, 0.9377], ["O", 0.9117, 0.7348, 0.7418], ["O", 0.4108, 0.9209, 0.6882], ["Ti", 0.0979, 0.1753, 0.6698], ["O", 0.2646, 0.1237, 0.8513], ["O", 0.6747, 0.815, 0.6413], ["Ti", 0.662, 0.5527, 0.8848], ["O", 0.4956, 0.5302, 0.9637], ["O", 0.1604, 0.3217, 0.6429], ["O", 0.3382, 0.5428, 0.9128], ["Ta", 0.8491, 0.8282, 0.933], ["O", 0.4877, 0.179, 0.6856], ["Ti", 0.0037, 0.8831, 0.7158], ["O", 0.4903, 0.8375, 0.8474], ["O", 0.2753, 0.406, 0.8424], ["O", 0.816, 0.9849, 0.9179], ["Ta", 0.6361, 0.1229, 0.671]]}, "structure_after_r2scan": {"lattice_angstrom": [[9.228, 5.328, 0.0], [-9.228, 5.328, 0.0], [0.0, 0.0, 45.214]], "sites_fractional": [["Si", 0.9967, 0.499, 0.6071], ["Si", 0.1675, 0.8351, 0.6059], ["Si", 0.9975, 0.0029, 0.6063], ["Si", 0.1664, 0.3323, 0.607], ["Si", 0.3307, 0.6657, 0.6103], ["Si", 0.3318, 0.1653, 0.6047], ["Si", 0.4997, 0.4992, 0.6052], ["Si", 0.6645, 0.8293, 0.6054], ["Si", 0.4964, 0.9998, 0.6039], ["Si", 0.6644, 0.3305, 0.6049], ["Si", 0.8314, 0.6624, 0.6059], ["Si", 0.8234, 0.1608, 0.6065], ["C", 0.164, 0.6658, 0.5936], ["C", 0.3306, 0.9994, 0.5908], ["C", 0.1653, 0.166, 0.592], ["C", 0.332, 0.4993, 0.5934], ["C", 0.4986, 0.8322, 0.5931], ["C", 0.4985, 0.3319, 0.5917], ["C", 0.6664, 0.6648, 0.5916], ["C", 0.8301, 0.9984, 0.5924], ["C", 0.6641, 0.1661, 0.5909], ["C", 0.8313, 0.4977, 0.5919], ["C", 0.9977, 0.8335, 0.5937], ["C", 0.9964, 0.3302, 0.5942], ["Si", 0.1664, 0.6664, 0.5513], ["Si", 0.3326, 0.9997, 0.5498], ["Si", 0.1665, 0.1667, 0.5504], ["Si", 0.3329, 0.5, 0.5512], ["Si", 0.4995, 0.8325, 0.551], ["Si", 0.4996, 0.3329, 0.5501], ["Si", 0.6665, 0.6662, 0.5501], ["Si", 0.8326, 0.9998, 0.5505], ["Si", 0.6666, 0.1667, 0.5498], ["Si", 0.8331, 0.4996, 0.5503], ["Si", 0.9995, 0.8332, 0.5509], ["Si", 0.9993, 0.3328, 0.5513], ["C", 0.1667, 0.5, 0.5366], ["C", 0.3333, 0.8333, 0.5366], ["C", 0.1667, 1.0, 0.5366], ["C", 0.3333, 0.3333, 0.5366], ["C", 0.5, 0.6667, 0.5366], ["C", 0.5, 0.1667, 0.5366], ["C", 0.6667, 0.5, 0.5366], ["C", 0.8333, 0.8333, 0.5366], ["C", 0.6667, 1.0, 0.5366], ["C", 0.8333, 0.3333, 0.5366], ["C", 0.0, 0.6667, 0.5366], ["C", 0.0, 0.1667, 0.5366], ["Si", 0.1667, 0.5, 0.4947], ["Si", 0.3333, 0.8333, 0.4947], ["Si", 0.1667, 1.0, 0.4947], ["Si", 0.3333, 0.3333, 0.4947], ["Si", 0.5, 0.6667, 0.4947], ["Si", 0.5, 0.1667, 0.4947], ["Si", 0.6667, 0.5, 0.4947], ["Si", 0.8333, 0.8333, 0.4947], ["Si", 0.6667, 1.0, 0.4947], ["Si", 0.8333, 0.3333, 0.4947], ["Si", 0.0, 0.6667, 0.4947], ["Si", 0.0, 0.1667, 0.4947], ["C", 0.1667, 0.6667, 0.4808], ["C", 0.3333, 0.0, 0.4808], ["C", 0.1667, 0.1667, 0.4808], ["C", 0.3333, 0.5, 0.4808], ["C", 0.5, 0.8333, 0.4808], ["C", 0.5, 0.3333, 0.4808], ["C", 0.6667, 0.6667, 0.4808], ["C", 0.8333, 0.0, 0.4808], ["C", 0.6667, 0.1667, 0.4808], ["C", 0.8333, 0.5, 0.4808], ["C", 0.0, 0.8333, 0.4808], ["C", 0.0, 0.3333, 0.4808], ["Si", 0.1667, 0.6667, 0.439], ["Si", 0.3333, 0.0, 0.439], ["Si", 0.1667, 0.1667, 0.439], ["Si", 0.3333, 0.5, 0.439], ["Si", 0.5, 0.8333, 0.439], ["Si", 0.5, 0.3333, 0.439], ["Si", 0.6667, 0.6667, 0.439], ["Si", 0.8333, 0.0, 0.439], ["Si", 0.6667, 0.1667, 0.439], ["Si", 0.8333, 0.5, 0.439], ["Si", 0.0, 0.8333, 0.439], ["Si", 0.0, 0.3333, 0.439], ["C", 1.0, 0.5, 0.4252], ["C", 0.1667, 0.8333, 0.4252], ["C", 0.0, 0.0, 0.4252], ["C", 0.1667, 0.3333, 0.4252], ["C", 0.3333, 0.6667, 0.4252], ["C", 0.3333, 0.1667, 0.4252], ["C", 0.5, 0.5, 0.4252], ["C", 0.6667, 0.8333, 0.4252], ["C", 0.5, 1.0, 0.4252], ["C", 0.6667, 0.3333, 0.4252], ["C", 0.8333, 0.6667, 0.4252], ["C", 0.8333, 0.1667, 0.4252], ["Si", 1.0, 0.5, 0.3834], ["Si", 0.1667, 0.8333, 0.3834], ["Si", 0.0, 0.0, 0.3834], ["Si", 0.1667, 0.3333, 0.3834], ["Si", 0.3333, 0.6667, 0.3834], ["Si", 0.3333, 0.1667, 0.3834], ["Si", 0.5, 0.5, 0.3834], ["Si", 0.6667, 0.8333, 0.3834], ["Si", 0.5, 1.0, 0.3834], ["Si", 0.6667, 0.3333, 0.3834], ["Si", 0.8333, 0.6667, 0.3834], ["Si", 0.8333, 0.1667, 0.3834], ["C", 0.1667, 0.6667, 0.3694], ["C", 0.3333, 0.0, 0.3694], ["C", 0.1667, 0.1667, 0.3694], ["C", 0.3333, 0.5, 0.3694], ["C", 0.5, 0.8333, 0.3694], ["C", 0.5, 0.3333, 0.3694], ["C", 0.6667, 0.6667, 0.3694], ["C", 0.8333, 0.0, 0.3694], ["C", 0.6667, 0.1667, 0.3694], ["C", 0.8333, 0.5, 0.3694], ["C", 0.0, 0.8333, 0.3694], ["C", 0.0, 0.3333, 0.3694], ["H", 0.1667, 0.6667, 0.3457], ["H", 0.3333, 0.0, 0.3457], ["H", 0.1667, 0.1667, 0.3457], ["H", 0.3333, 0.5, 0.3457], ["H", 0.5, 0.8333, 0.3457], ["H", 0.5, 0.3333, 0.3457], ["H", 0.6667, 0.6667, 0.3457], ["H", 0.8333, 0.0, 0.3457], ["H", 0.6667, 0.1667, 0.3457], ["H", 0.8333, 0.5, 0.3457], ["H", 0.0, 0.8333, 0.3457], ["H", 0.0, 0.3333, 0.3457], ["Si", 0.9977, 0.4993, 0.9991], ["Si", 0.1728, 0.8355, 0.0], ["Si", 0.0024, 0.9992, 0.0001], ["Si", 0.1679, 0.3318, 0.9992], ["Si", 0.3359, 0.6685, 0.0], ["Si", 0.3358, 0.1671, 0.0012], ["Si", 0.501, 0.5042, 0.9996], ["Si", 0.6672, 0.8332, 0.0007], ["Si", 0.504, 0.0011, 0.0008], ["Si", 0.6703, 0.3351, 0.9995], ["Si", 0.8359, 0.6702, 1.0], ["Si", 0.8333, 0.1665, 0.0006], ["C", 0.1669, 0.6654, 0.013], ["C", 0.3377, 0.002, 0.0143], ["C", 0.1673, 0.1661, 0.0141], ["C", 0.3326, 0.4999, 0.0134], ["C", 0.5016, 0.8338, 0.0146], ["C", 0.5026, 0.3364, 0.0127], ["C", 0.6682, 0.6678, 0.0141], ["C", 0.8356, 0.0, 0.0135], ["C", 0.6684, 0.1682, 0.0144], ["C", 0.8343, 0.5027, 0.0137], ["C", 0.0046, 0.835, 0.0136], ["C", 0.0015, 0.3336, 0.0129], ["Si", 0.1663, 0.666, 0.0552], ["Si", 0.3342, 0.0003, 0.0559], ["Si", 0.1662, 0.1663, 0.0558], ["Si", 0.3328, 0.4998, 0.0554], ["Si", 0.5002, 0.8332, 0.0559], ["Si", 0.5008, 0.3342, 0.0552], ["Si", 0.6667, 0.6666, 0.0556], ["Si", 0.8338, 0.9998, 0.0556], ["Si", 0.6667, 0.1669, 0.0558], ["Si", 0.8334, 0.5005, 0.0554], ["Si", 0.001, 0.8336, 0.0555], ["Si", 0.0004, 0.3335, 0.0552], ["C", 0.1667, 0.5, 0.0695], ["C", 0.3333, 0.8333, 0.0695], ["C", 0.1667, 1.0, 0.0695], ["C", 0.3333, 0.3333, 0.0695], ["C", 0.5, 0.6667, 0.0695], ["C", 0.5, 0.1667, 0.0695], ["C", 0.6667, 0.5, 0.0695], ["C", 0.8333, 0.8333, 0.0695], ["C", 0.6667, 1.0, 0.0695], ["C", 0.8333, 0.3333, 0.0695], ["C", 0.0, 0.6667, 0.0695], ["C", 0.0, 0.1667, 0.0695], ["Si", 0.1667, 0.5, 0.1114], ["Si", 0.3333, 0.8333, 0.1114], ["Si", 0.1667, 1.0, 0.1114], ["Si", 0.3333, 0.3333, 0.1114], ["Si", 0.5, 0.6667, 0.1114], ["Si", 0.5, 0.1667, 0.1114], ["Si", 0.6667, 0.5, 0.1114], ["Si", 0.8333, 0.8333, 0.1114], ["Si", 0.6667, 1.0, 0.1114], ["Si", 0.8333, 0.3333, 0.1114], ["Si", 0.0, 0.6667, 0.1114], ["Si", 0.0, 0.1667, 0.1114], ["C", 0.1667, 0.6667, 0.1253], ["C", 0.3333, 0.0, 0.1253], ["C", 0.1667, 0.1667, 0.1253], ["C", 0.3333, 0.5, 0.1253], ["C", 0.5, 0.8333, 0.1253], ["C", 0.5, 0.3333, 0.1253], ["C", 0.6667, 0.6667, 0.1253], ["C", 0.8333, 0.0, 0.1253], ["C", 0.6667, 0.1667, 0.1253], ["C", 0.8333, 0.5, 0.1253], ["C", 0.0, 0.8333, 0.1253], ["C", 0.0, 0.3333, 0.1253], ["Si", 0.1667, 0.6667, 0.1671], ["Si", 0.3333, 0.0, 0.1671], ["Si", 0.1667, 0.1667, 0.1671], ["Si", 0.3333, 0.5, 0.1671], ["Si", 0.5, 0.8333, 0.1671], ["Si", 0.5, 0.3333, 0.1671], ["Si", 0.6667, 0.6667, 0.1671], ["Si", 0.8333, 0.0, 0.1671], ["Si", 0.6667, 0.1667, 0.1671], ["Si", 0.8333, 0.5, 0.1671], ["Si", 0.0, 0.8333, 0.1671], ["Si", 0.0, 0.3333, 0.1671], ["C", 1.0, 0.5, 0.1809], ["C", 0.1667, 0.8333, 0.1809], ["C", 0.0, 0.0, 0.1809], ["C", 0.1667, 0.3333, 0.1809], ["C", 0.3333, 0.6667, 0.1809], ["C", 0.3333, 0.1667, 0.1809], ["C", 0.5, 0.5, 0.1809], ["C", 0.6667, 0.8333, 0.1809], ["C", 0.5, 1.0, 0.1809], ["C", 0.6667, 0.3333, 0.1809], ["C", 0.8333, 0.6667, 0.1809], ["C", 0.8333, 0.1667, 0.1809], ["Si", 1.0, 0.5, 0.2227], ["Si", 0.1667, 0.8333, 0.2227], ["Si", 0.0, 0.0, 0.2227], ["Si", 0.1667, 0.3333, 0.2227], ["Si", 0.3333, 0.6667, 0.2227], ["Si", 0.3333, 0.1667, 0.2227], ["Si", 0.5, 0.5, 0.2227], ["Si", 0.6667, 0.8333, 0.2227], ["Si", 0.5, 1.0, 0.2227], ["Si", 0.6667, 0.3333, 0.2227], ["Si", 0.8333, 0.6667, 0.2227], ["Si", 0.8333, 0.1667, 0.2227], ["C", 0.1667, 0.6667, 0.2367], ["C", 0.3333, 0.0, 0.2367], ["C", 0.1667, 0.1667, 0.2367], ["C", 0.3333, 0.5, 0.2367], ["C", 0.5, 0.8333, 0.2367], ["C", 0.5, 0.3333, 0.2367], ["C", 0.6667, 0.6667, 0.2367], ["C", 0.8333, 0.0, 0.2367], ["C", 0.6667, 0.1667, 0.2367], ["C", 0.8333, 0.5, 0.2367], ["C", 0.0, 0.8333, 0.2367], ["C", 0.0, 0.3333, 0.2367], ["H", 0.1667, 0.6667, 0.2604], ["H", 0.3333, 0.0, 0.2604], ["H", 0.1667, 0.1667, 0.2604], ["H", 0.3333, 0.5, 0.2604], ["H", 0.5, 0.8333, 0.2604], ["H", 0.5, 0.3333, 0.2604], ["H", 0.6667, 0.6667, 0.2604], ["H", 0.8333, 0.0, 0.2604], ["H", 0.6667, 0.1667, 0.2604], ["H", 0.8333, 0.5, 0.2604], ["H", 0.0, 0.8333, 0.2604], ["H", 0.0, 0.3333, 0.2604], ["O", 0.5236, 0.0941, 0.8611], ["O", 0.8436, 0.6935, 0.9643], ["O", 0.3494, 0.2566, 0.7964], ["Ta", 0.6906, 0.6844, 0.6688], ["O", 0.1669, 0.682, 0.7485], ["O", 0.1998, 0.8462, 0.9644], ["O", 0.6673, 0.836, 0.9639], ["O", 0.6978, 0.03, 0.7011], ["O", 0.253, 0.5679, 0.707], ["O", 0.8475, 0.8162, 0.6924], ["O", 0.9475, 0.5654, 0.7031], ["O", 0.4894, 0.0193, 0.6396], ["O", 0.2173, 0.5771, 0.8628], ["O", 0.3398, 0.1701, 0.6417], ["O", 0.6751, 0.838, 0.7796], ["O", 0.1656, 0.0461, 0.6873], ["Ti", 0.3302, 0.8515, 0.9372], ["O", 0.9784, 0.4873, 0.9632], ["Ta", 0.6788, 0.0163, 0.9354], ["O", 0.6645, 0.6701, 0.9155], ["O", 0.9975, 0.0253, 0.6424], ["O", 0.5097, 0.8438, 0.9202], ["O", 0.7026, 0.1818, 0.9155], ["O", 0.7919, 0.4958, 0.9107], ["Ti", 0.1854, 0.1664, 0.9443], ["O", 0.8681, 0.0975, 0.7588], ["O", 0.6606, 0.3236, 0.6421], ["O", 0.9963, 0.1938, 0.6993], ["O", 0.3659, 0.005, 0.9128], ["O", 0.9346, 0.3789, 0.7425], ["O", 0.5283, 0.6394, 0.6929], ["O", 0.8013, 0.5936, 0.8535], ["Ta", 0.4849, 0.0403, 0.7611], ["O", 0.1726, 0.8378, 0.7027], ["O", 0.7841, 0.2916, 0.69], ["O", 0.5331, 0.345, 0.8861], ["O", 0.345, 0.0939, 0.7529], ["Ta", 0.3949, 0.1457, 0.8846], ["O", 0.4325, 0.8617, 0.743], ["O", 0.2532, 0.1827, 0.9079], ["O", 0.4968, 0.0139, 0.8011], ["O", 0.1703, 0.3132, 0.9628], ["Ti", 0.8432, 0.4743, 0.6714], ["O", 0.9937, 0.3896, 0.9102], ["Ti", 0.8461, 0.9918, 0.7941], ["O", 0.7817, 0.1362, 0.6423], ["O", 0.6506, 0.5667, 0.7988], ["O", 0.3518, 0.6828, 0.9635], ["O", 0.3295, 0.6655, 0.6449], ["O", 0.9728, 0.4925, 0.6432], ["Ta", 0.3907, 0.5958, 0.847], ["O", 0.8968, 0.8464, 0.8099], ["O", 0.3261, 0.163, 0.9649], ["O", 0.6661, 0.4875, 0.6856], ["Ta", 0.8312, 0.3754, 0.9331], ["O", 0.5464, 0.5868, 0.8627], ["O", 0.4925, 0.5568, 0.7467], ["O", 0.6585, 0.1691, 0.7464], ["O", 0.819, 0.1581, 0.9644], ["Ti", 0.1745, 0.536, 0.9019], ["O", 0.1988, 0.7026, 0.915], ["Ti", 0.5767, 0.9967, 0.8365], ["O", 0.1849, 0.8653, 0.6421], ["O", 0.3504, 0.3382, 0.6882], ["Ta", 0.3693, 0.486, 0.7136], ["O", 0.0782, 0.1276, 0.7977], ["O", 0.3999, 0.6051, 0.805], ["Ta", 0.8344, 0.6525, 0.8144], ["Ta", 0.2965, 0.7642, 0.7118], ["O", 0.5111, 0.9935, 0.9644], ["Ti", 0.5037, 0.3357, 0.6669], ["O", 0.5242, 0.4981, 0.6414], ["Ta", 0.2119, 0.1651, 0.7636], ["Ti", 0.5521, 0.6477, 0.7815], ["Ti", 0.2982, 0.9943, 0.6695], ["Ta", 0.8502, 0.1886, 0.725], ["O", 0.8231, 0.6462, 0.6428], ["O", 0.7679, 0.0472, 0.8224], ["O", 0.9748, 0.8322, 0.9073], ["Ti", 0.2307, 0.2133, 0.8274], ["O", 0.0596, 0.0059, 0.7432], ["O", 0.9209, 0.5734, 0.7896], ["O", 0.2405, 0.322, 0.7421], ["O", 0.685, 0.3362, 0.9637], ["O", 0.0092, 0.9994, 0.9623], ["Ta", 0.972, 0.5724, 0.7474], ["Ti", 0.4852, 0.6525, 0.9378], ["O", 0.9247, 0.724, 0.7414], ["O", 0.4231, 0.9129, 0.6866], ["Ti", 0.1019, 0.1662, 0.6693], ["O", 0.2682, 0.0993, 0.852], ["O", 0.6755, 0.8105, 0.6418], ["Ti", 0.6708, 0.5392, 0.8863], ["O", 0.4956, 0.5254, 0.9638], ["O", 0.1641, 0.3156, 0.6433], ["O", 0.3455, 0.5378, 0.9119], ["Ta", 0.8522, 0.8245, 0.9333], ["O", 0.4913, 0.1712, 0.6854], ["Ti", 0.0119, 0.87, 0.7147], ["O", 0.4897, 0.812, 0.8469], ["O", 0.2739, 0.3787, 0.8436], ["O", 0.8168, 0.9798, 0.9181], ["Ta", 0.6369, 0.1101, 0.6712]]}, "definitions": "The barrier for holes is the channel's valence edge less the insulator's, and that for electrons is the insulator's conduction edge less the channel's. By our own rule, the glass's valence edge passes over one filled level for every 20 anions, which in oxides usually puts it 0.2 to 0.7 eV under the highest, and with nitrogen can put it further. Its conduction edge passes over up to as many empty levels that are spread over fewer than ten atoms.", "run_times": ["r²SCAN and HSE06 on the channel's crystal (8 atoms): 8 s on 16 vCPUs (Intel Xeon).", "melt, quench and vibrations of the glass with PET-MAD, 6 runs (104 atoms): 1,567 to 2,513 s each on 4 vCPUs (AMD EPYC).", "r²SCAN relaxation of the glass in the DFT code, 6 runs (104 atoms): 155 to 322 s each on 16 vCPUs (AMD EPYC, Intel Xeon).", "levels of the glass in the DFT code, once with HSE06 and twice with dielectric-dependent PBE0, 6 runs (104 atoms): 269 to 443 s each on 16 vCPUs (AMD EPYC, Intel Xeon).", "melt and quench of the insulator on the channel with PET-MAD, 10 runs (271 atoms): 1,381 to 6,287 s each on 16 vCPUs (AMD EPYC).", "r²SCAN relaxation of the stack in the DFT code, 10 runs (367 atoms): 197 to 466 s each on 16 vCPUs (AMD EPYC, Intel Xeon)."]}